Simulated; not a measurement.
{"material": "LaZn₄ on AlN(10-10)", "family": "contacts to nitride semiconductors", "design": {"semiconductor": "AlN", "face": "(10-10)", "contact": "LaZn4"}, "name": "LaZn₄ on AlN(10-10)", "semiconductor": "AlN", "semiconductor_face": "(10-10)", "contact": "LaZn4", "contact_structure": "relaxed from COD 2018489", "contact_space_group": "Cmcm", "spin": "none, so any magnetic order is left out", "terminating_element": null, "segregated_element": null, "method": "Periodic cells of alternating semiconductor and contact, each with two interfaces and its own orientation of the contact, which takes the strain. The learned potential PET-MAD chose each cell's endings and arrangement. Our DFT code then relaxed all but the semiconductor's middle in r²SCAN (PAW, 480 eV). A barrier joins r²SCAN's Fermi level to the bulk's HSE06 band edges through the electrostatic potential in that middle, with spin–orbit coupling in the valence edge. It and the interface energy are means of the cell's two interfaces. The interface energy is against the bulk semiconductor and the strained contact, whose strain energy is the learned potential's, at the chemical potentials given, which are in the middle of any range that is left free, and against the pure element for any added atoms. That with no reservoir has each cell at the potentials that favour it least, of those that the two crystals allow. A relaxation has settled once its forces are under 0.12 eV/Å and the next step promises under 0.03 eV, or once they are under 0.35 eV/Å and two steps have gained under 0.03 eV.", "check_against_measurements": {"summary": "This method failed its comparison with measurements on such contacts. Against published electron barriers of 13 contacts on GaN and AlN, it was 1.16 eV off (root mean square), though studies of n-type and p-type layers differ by more than that among themselves. Within one study, the difference between two contacts was 1.00 eV off, which is worse than the 0.42 eV of predicting none. AlGaN₂, BN, most compounds and interface energies are unchecked. That comparison came before the search was made to favour stoichiometric faces, and a rerun of most of its cases was still worse than predicting none. The calculated gaps of GaN and AlN are 3.15 and 5.61 eV, against a measured 3.43 (Liu et al., MRS Proceedings) and 6.02 (Physical Review B 82, 075208, 2010). So these values are this method's, and aren't known to be a real contact's.", "properties": {}}, "notes": ["with one cell, the barrier is that of the arrangement found, and another search could give a different one", "every interface is clean and at 0 K; the search lets the outer 3 to 4 Å of each crystal mix, which for a reactive metal can take up most or all of the contact, as that may be only 11 Å thick", "the search is short and can miss the lowest arrangement, and the barriers have no image lowering or band bending", "the k-mesh is shifted to leave out the zone's centre, so states at a band's very edge aren't sampled; a negative barrier means that the Fermi level lies in the band, and its size is rough", "VASP supplied the band edges' small steps from the k-mesh to the true extrema, and the spin–orbit shift", "in choosing the cells, any more or less N than a stoichiometric face has was priced at whichever end of the semiconductor's range of chemical potentials favours it least"], "electron_barrier_eV": 2.36, "hole_barrier_eV": 3.25, "hse06_band_gap_eV": 5.61, "interface_energy_J_per_m2": 1.79, "interface_energy_with_no_reservoir_J_per_m2": 1.91, "values_are": "means over the cells", "cells_without_a_result": 0, "barrier_standard_error_eV": 0.27, "barrier_standard_error_is": "from the 0.27 eV by which such a contact's cells usually scatter", "chemical_potentials_against_the_elements_eV": {"Al": -1.63, "N": -1.63, "La": -0.94, "Zn": -0.23}, "cells": [{"contact_face": "(001)", "contact_strains_percent": [-1.1, -2.6], "area_angstrom2": 30.9, "formula": "Al36La6N36Zn22", "electron_barrier_eV": 2.36, "hole_barrier_eV": 3.25, "interface_energy_J_per_m2": 1.79, "k_mesh": [6, 6, 1], "largest_force_eV_per_angstrom": 0.079, "relaxation_settled": true, "thickest_mixed_layer_angstrom": 0.0, "contact_atoms": 28, "contact_atoms_over_3.6_angstrom_from_the_semiconductors": 18, "structure_from_the_learned_potential": {"lattice_angstrom": [[3.106, 4.974, 0.0], [-3.106, 4.974, 0.0], [1.536, -2.447, 41.567]], "species": ["Zn", "La", "Zn", "Zn", "Zn", "Zn", "La", "Zn", "Al", "Al", "N", "N", "N", "Al", "N", "Al", "Al", "N", "Al", "N", "N", "N", "Al", "Al", "Al", "N", "Al", "N", "Al", "N", "Al", "N", "Al", "N", "Al", "N", "Al", "N", "Al", "N", "Al", "N", "Al", "N", "Al", "N", "Al", "N", "Al", "N", "Al", "N", "Al", "N", "Al", "N", "Al", "N", "Al", "N", "Al", "N", "Al", "N", "Al", "Al", "N", "N", "N", "Al", "N", "Al", "Al", "N", "Al", "N", "N", "N", "Al", "Al", "Zn", "La", "Zn", "Zn", "Zn", "Zn", "La", "Zn", "Zn", "Zn", "Zn", "La", "Zn", "Zn", "Zn", "Zn", "La", "Zn", "Zn", "Zn"], "cartesian_positions_angstrom": [[1.545, 6.243, -16.269], [-1.558, 7.219, -16.224], [-1.564, 3.74, -16.137], [0.259, 4.767, -14.693], [2.821, 4.762, -14.687], [-1.565, 5.689, -13.414], [1.539, 7.374, -13.197], [1.529, 3.183, -13.086], [-0.055, 4.939, -11.244], [0.049, 9.909, -11.243], [-0.007, 3.068, -11.211], [0.005, 8.039, -11.207], [1.551, 5.581, -10.429], [-1.554, 7.455, -10.311], [-1.555, 5.566, -10.287], [1.553, 7.474, -10.245], [1.552, 4.975, -8.539], [1.552, 3.087, -8.532], [-1.554, 4.977, -8.491], [-1.553, 3.08, -8.496], [-0.01, 0.598, -7.64], [0.007, 5.572, -7.64], [-0.009, 7.47, -7.608], [0.008, 2.496, -7.607], [0.004, 4.987, -5.822], [0.002, 3.088, -5.834], [-0.004, 0.013, -5.822], [-0.002, 8.062, -5.834], [-1.553, 2.501, -4.931], [1.553, 5.576, -4.931], [1.553, 2.501, -4.931], [-1.553, 5.576, -4.931], [1.553, 4.988, -3.138], [1.553, 3.089, -3.138], [-1.553, 4.988, -3.138], [-1.553, 3.089, -3.138], [0.0, 2.501, -2.242], [0.0, 0.602, -2.242], [0.0, 7.475, -2.242], [0.0, 5.576, -2.242], [0.0, 0.014, -0.448], [0.0, 8.062, -0.448], [0.0, 4.988, -0.448], [0.0, 3.089, -0.448], [1.553, 2.501, 0.448], [-1.553, 5.576, 0.448], [-1.553, 2.501, 0.448], [1.553, 5.576, 0.448], [-1.553, 4.988, 2.242], [-1.553, 3.089, 2.242], [1.553, 4.988, 2.242], [1.553, 3.089, 2.242], [0.0, 7.475, 3.138], [0.0, 5.576, 3.138], [0.0, 2.501, 3.138], [0.0, 0.602, 3.138], [0.0, 4.988, 4.931], [0.0, 3.089, 4.931], [0.0, 0.014, 4.931], [0.0, 8.062, 4.931], [-1.549, 2.501, 5.822], [1.554, 5.576, 5.833], [1.55, 2.501, 5.822], [-1.555, 5.576, 5.834], [1.562, 4.984, 7.606], [-1.56, 4.984, 7.607], [1.546, 3.086, 7.641], [-1.544, 3.086, 7.641], [0.002, 5.569, 8.494], [0.001, 7.465, 8.492], [0.0, 0.601, 8.53], [0.001, 2.49, 8.539], [0.003, 4.99, 10.244], [-0.0, 8.053, 10.291], [0.002, 9.942, 10.308], [0.0, 3.097, 10.429], [-1.545, 5.556, 11.203], [1.549, 5.558, 11.208], [-1.505, 7.424, 11.245], [1.503, 7.427, 11.245], [-0.037, 0.708, 13.075], [-0.024, 4.876, 13.192], [-0.012, 8.201, 13.411], [1.275, 2.278, 14.666], [-1.316, 2.28, 14.682], [-0.024, 6.164, 16.094], [-0.015, 9.793, 16.22], [-0.018, 3.67, 16.312], [-1.491, 7.368, 17.774], [1.451, 7.367, 17.774], [-0.02, 1.21, 19.26], [-0.018, 4.836, 19.249], [-0.021, 8.734, 19.297], [1.436, 7.345, 20.788], [-1.48, 7.346, 20.79], [-0.021, 5.969, 22.306], [-0.019, 9.918, 22.332], [-0.025, 3.538, 22.296], [-1.473, 7.354, 23.813], [1.424, 7.355, 23.814]]}, "structure_relaxed_in_r2scan": {"lattice_angstrom": [[3.106, 4.974, 0.0], [-3.106, 4.974, 0.0], [1.545, -2.528, 41.873]], "species": ["Zn", "La", "Zn", "Zn", "Zn", "Zn", "La", "Zn", "Al", "Al", "N", "N", "N", "Al", "N", "Al", "Al", "N", "Al", "N", "N", "N", "Al", "Al", "Al", "N", "Al", "N", "Al", "N", "Al", "N", "Al", "N", "Al", "N", "Al", "N", "Al", "N", "Al", "N", "Al", "N", "Al", "N", "Al", "N", "Al", "N", "Al", "N", "Al", "N", "Al", "N", "Al", "N", "Al", "N", "Al", "N", "Al", "N", "Al", "Al", "N", "N", "N", "Al", "N", "Al", "Al", "N", "Al", "N", "N", "N", "Al", "Al", "Zn", "La", "Zn", "Zn", "Zn", "Zn", "La", "Zn", "Zn", "Zn", "Zn", "La", "Zn", "Zn", "Zn", "Zn", "La", "Zn", "Zn", "Zn"], "cartesian_positions_angstrom": [[1.538, 6.328, -16.34], [-1.571, 7.337, -16.31], [-1.578, 3.816, -16.216], [0.217, 4.881, -14.774], [2.845, 4.879, -14.753], [-1.567, 5.787, -13.388], [1.521, 7.472, -13.245], [1.507, 3.272, -13.278], [-0.057, 4.943, -11.233], [0.055, 9.913, -11.233], [-0.019, 3.081, -11.192], [0.027, 8.052, -11.182], [1.553, 5.574, -10.406], [-1.55, 7.471, -10.343], [-1.554, 5.582, -10.275], [1.558, 7.472, -10.246], [1.554, 4.975, -8.55], [1.554, 3.087, -8.526], [-1.552, 4.983, -8.499], [-1.55, 3.084, -8.48], [-0.009, 0.598, -7.631], [0.01, 5.572, -7.631], [-0.009, 7.472, -7.616], [0.011, 2.498, -7.614], [0.004, 4.987, -5.829], [0.002, 3.088, -5.826], [-0.004, 0.013, -5.829], [-0.002, 8.062, -5.826], [-1.553, 2.501, -4.931], [1.553, 5.576, -4.931], [1.553, 2.501, -4.931], [-1.553, 5.576, -4.931], [1.553, 4.988, -3.138], [1.553, 3.089, -3.138], [-1.553, 4.988, -3.138], [-1.553, 3.089, -3.138], [0.0, 2.501, -2.242], [0.0, 0.602, -2.242], [0.0, 7.475, -2.242], [0.0, 5.576, -2.242], [0.0, 0.014, -0.448], [0.0, 8.062, -0.448], [0.0, 4.988, -0.448], [0.0, 3.089, -0.448], [1.553, 2.501, 0.448], [-1.553, 5.576, 0.448], [-1.553, 2.501, 0.448], [1.553, 5.576, 0.448], [-1.553, 4.988, 2.242], [-1.553, 3.089, 2.242], [1.553, 4.988, 2.242], [1.553, 3.089, 2.242], [0.0, 7.475, 3.138], [0.0, 5.576, 3.138], [0.0, 2.501, 3.138], [0.0, 0.602, 3.138], [0.0, 4.988, 4.931], [0.0, 3.089, 4.931], [0.0, 0.014, 4.931], [0.0, 8.062, 4.931], [-1.549, 2.499, 5.827], [1.556, 5.574, 5.824], [1.549, 2.498, 5.827], [-1.555, 5.574, 5.825], [1.565, 4.98, 7.61], [-1.56, 4.981, 7.613], [1.545, 3.082, 7.628], [-1.542, 3.083, 7.629], [0.005, 5.566, 8.476], [0.001, 7.464, 8.494], [0.001, 0.596, 8.52], [0.001, 2.484, 8.546], [0.01, 4.98, 10.24], [-0.002, 8.059, 10.271], [0.005, 9.947, 10.333], [0.001, 3.082, 10.401], [-1.524, 5.555, 11.17], [1.54, 5.56, 11.188], [-1.5, 7.417, 11.23], [1.496, 7.423, 11.228], [-0.083, 0.769, 13.231], [-0.058, 4.951, 13.233], [-0.022, 8.26, 13.377], [1.281, 2.358, 14.713], [-1.356, 2.362, 14.751], [-0.042, 6.252, 16.177], [-0.028, 9.829, 16.279], [-0.023, 3.785, 16.323], [-1.583, 7.437, 17.827], [1.523, 7.435, 17.817], [-0.031, 1.202, 19.362], [-0.03, 4.94, 19.313], [-0.026, 8.716, 19.384], [1.475, 7.401, 20.921], [-1.532, 7.4, 20.918], [-0.029, 6.083, 22.479], [-0.028, 9.95, 22.529], [-0.026, 3.648, 22.448], [-1.517, 7.409, 24.024], [1.461, 7.411, 24.018]]}}], "notes_on_the_results": {"notes": ["the search could add or remove atoms at the chemical potentials given, as if from a reservoir, and the interface energy includes what that gained; had the two crystals been their only source, with pure elements left over, the same cells would give 1.91 J/m², or less if those elements reacted in turn"]}, "run_times": ["structure search with the learned potential PET-MAD (100 atoms): 382 s on 16 vCPUs (AMD EPYC).", "r²SCAN relaxation in our DFT code (100 atoms): 376 s on 16 vCPUs (Intel Xeon).", "r²SCAN single point in our DFT code (100 atoms): 476 s on 16 vCPUs (Intel Xeon)."]}